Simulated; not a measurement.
{"formula": "Ti2S3", "space_group": "R-3", "property": "electric field gradients and quadrupole couplings", "method": {"name": "r²SCAN", "program": "dft", "known_error": "In our tests on 74 crystals, 83 quadrupole couplings of various elements lay typically 10% from the measured ones, and within 25% four times in five, though small ones can be far off."}, "notes": ["The gradients are for atoms at rest. Vzz is the tensor's principal value of largest size. A coupling is the size of eQVzz/h, for the isotope's tabulated quadrupole moment Q (Stone, IAEA, INDC(NDS)-0833, 2021). A site's number counts its element's sites in the structure's order.", "The remaining notes are on the crystal's structure and ground state.", "The crystal lies 17 meV per atom above another structure of this formula, one built by analogy with a form of Hf₂Se₃, in space group Cc."], "caution": "Some of these results are doubtful; see the notes after them.", "structure": {"cell": {"a": 5.947, "c": 17.326}, "sites": [["Ti", "3a", 0, 0, 0], ["Ti", "3b", 0, 0, 0.5], ["Ti", "6c", 0, 0, 0.1663], ["S", "18f", -0.0005, 0.331, 0.4163]], "relaxed_in": "r²SCAN", "starting_structure": "a calculated one from the Alexandria database"}, "values": {"sites": {"Ti1": {"Vzz_1e21_V_per_m2": -5.11, "asymmetry": 0.0, "Vzz_axis": "along c", "isotope": "49Ti", "quadrupole_coupling_size_MHz": 30.5, "highest_NQR_line_MHz": 6.54}, "Ti2": {"Vzz_1e21_V_per_m2": -2.44, "asymmetry": 0.0, "Vzz_axis": "along c", "isotope": "49Ti", "quadrupole_coupling_size_MHz": 14.6, "highest_NQR_line_MHz": 3.13}, "Ti3": {"Vzz_1e21_V_per_m2": -4.19, "asymmetry": 0.0, "Vzz_axis": "along c", "isotope": "49Ti", "quadrupole_coupling_size_MHz": 25.0, "highest_NQR_line_MHz": 5.36}, "S": {"Vzz_1e21_V_per_m2": 1.37, "asymmetry": 0.74, "isotope": "33S", "quadrupole_coupling_size_MHz": 2.3, "highest_NQR_line_MHz": 1.25}}}, "ground_state": {"method": "r²SCAN", "program": "dft", "energy_above_hull_meV_per_atom": 17, "magnetic_order": "none"}, "notes_on_the_results": {"notes": ["At S, a coarser mesh of k-points may change the gradient by up to a quarter, or by 0.04 × 10²¹ V/m² where it is small."]}, "run_times": {"this_property": ["r²SCAN single point with electric field gradients, 2 runs (10 atoms): 11 s (11×11×11 k-mesh) and 18 s (14×14×14 k-mesh) on 16 vCPUs (AMD EPYC)."]}}